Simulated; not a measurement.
{"formula": "Ba2Y2O5", "space_group": "C2/m", "property": "point defect", "of": {"defect": "interstitial Y"}, "method": {"name": "r²SCAN supercell at one k-point, searched from several starting structures in PBEsol, corrected for its size, and set against HSE06's band edges", "program": "VASP 6.6.1, with our DFT code for the band edges and the permittivity, and pydefect 0.10.1 for the correction", "known_error": "This sort of defect wasn't checked systematically, but donors' levels deeper than 0.1 eV were 0.4 eV from measured ones on average, and anion vacancies' 0.6 eV; formation energies were 0.5 eV off for Schottky and Frenkel pairs, nearly all in halides, and a like calculation of neutral oxygen vacancies was 0.8 eV off."}, "notes": ["Charges from +3 to +1 were calculated, in a supercell of 72 atoms whose images lie 11.1 Å apart. There, at one mean-value k-point, away from Γ, VASP relaxed six defect structures with PBEsol, and then, with r²SCAN, the best at each charge that the defect held. A relaxation stops, often at its first step in the second functional, once it is predicted to gain under 4 meV more in the first or 8 meV in the second, and that gain is counted. One that runs out of steps may have up to 50 meV left. The size correction (after Kumagai and Oba) uses a static permittivity of 13.9 to 19.9 by axis.", "The remaining notes are on the crystal's structure and ground state.", "The gap in r²SCAN is typically 20 to 30% too narrow, by our tests."], "caution": "Some of these results are doubtful; see the notes after them.", "structure": {"cell": {"a": 12.346, "b": 4.299, "c": 7.082, "beta": 123.71}, "sites": [["Ba", "4i", 0.3702, 0, 0.0214], ["Y", "4i", 0.1125, 0, 0.4132], ["O", "2a", 0, 0, 0], ["O", "4i", 0.1133, 0, 0.7265], ["O", "4i", 0.3442, 0, 0.6188]], "relaxed_in": "r²SCAN", "starting_structure": "a calculated one from the Alexandria database"}, "values": {"host_band_gap_eV": 4.35, "stable_charges": [3, 2], "further_charges_may_be_stable": true, "transition_levels": [{"charges": "+3/+2", "above_valence_band_eV": null, "below_conduction_band_eV": null}], "formation_energy_with_fermi_level_at_valence_band_top_eV": {"+3": -6.78, "+2": null}, "formation_energy_with_fermi_level_in_mid_gap_eV": -0.26, "growth_for_these_energies": {"favours_the_defect": "most", "chemical_potentials_from_elements_at_0_K_eV": {"Y": -1.6}, "in_equilibrium_with": ["the phases into which the crystal would decompose, in its place", "solid BaO from the Materials Project", "solid BaY₂O₄ from the Materials Project", "solid Ba₂O from our own calculations"]}, "opposite_growth": {"chemical_potentials_from_elements_at_0_K_eV": {"Y": -8.14}, "in_equilibrium_with": ["the phases into which the crystal would decompose, in its place", "O₂ gas at 1000 K and 1 bar", "solid BaO from the Materials Project", "solid BaY₂O₄ from the Materials Project"], "adds_to_formation_energy_eV": 6.54}, "unpaired_electrons": {"+3": 0, "+2": 1}}, "ground_state": {"method": "r²SCAN", "program": "our DFT code", "energy_above_hull_meV_per_atom": 56, "magnetic_order": "none"}, "notes_on_the_results": {"notes": ["Aligned by the mean electrostatic potential, HSE06's valence-band top lies 0.74 eV below r²SCAN's, and its conduction-band bottom 0.34 eV above r²SCAN's, whose gap is 3.28 eV with the supercell's settings. Unless it is said below, a deep level stays put while those edges move, so its depth changes by that edge's shift.", "It isn't known whether the defect can turn negative.", "At a charge of +3, it has 6 O at 2.28 Å. At a charge of +2 the defect has the localised electron. 36% of its orbital is on one Y, with 18% in all on two more Y nearby. The first Y's 6 bonds to O, of 2.28 Å, lengthen by between 0.03 and 0.07 Å.", "These energies put the crystal 56 meV per atom above its competing phases of other formulas, so it is taken as level with them, which narrows the chemical potentials' range or fixes them. From its element at 0 K, whatever else that would form, it costs 1.60 eV less.", "The following capture's numbers are only for information, and aren't settled, since the energy of one of its two charges isn't. At a charge of +2 the defect can capture a hole from the valence-band top, which frees 3.77 eV. The atoms then move, by 1.5 amu^½ Å in mass-weighted distance, and give 0.59 eV to phonons, so the emission peaks at 3.18 eV. Of that relaxation, 0.31 eV is the correction for the cell's size, mostly for the ions' polarisation beyond it. The motion and its forces are only those within the cell. By the forces that set off that motion, the phonons' mean energy is 56 meV, and so the Huang–Rhys factor is 11. That makes the band 0.43 eV wide at half its height in the cold, and 0.48 eV at 300 K. The two states' parabolas cross 4.3 eV up, which is the classical barrier to capture without light. Any error in HSE06's gap passes into these energies.", "At a charge of +2 the electron is loosely trapped. In our tests such ones came out up to 1.1 eV deeper than in HSE06, so that charge's energy and levels aren't settled. Whether a charge more negative than +2 is stable isn't known, since that turns on an energy that this method can't give.", "These numbers aren't settled, and are only for information. With the Fermi level at the valence-band top, the formation energy came out at −3.01 eV at a charge of +2, 1.20 eV or less at +1 and 5.51 eV or less at 0. A bound isn't a run's energy, but that of the next charge with a weakly bound carrier added. A localised carrier's energy is from an orbital of the distorted cell without it, and moves with its band edge from r²SCAN to HSE06. Counted from the valence-band top, the runs put the level (+3/+2) at 3.77 eV.", "O₂ is taken as no richer than at 1000 K and 1 bar, and all else is at 0 K. With the Fermi level less than 2.26 eV above the valence-band top its energy is below zero, so it would form until it had pushed the Fermi level back. No growth is in equilibrium with so unstable a crystal. Its own atoms' chemical potentials are on average 0.06 eV higher than those that are used, and one element's may be many times that, which would shift the formation energies, but not the levels.", "Only its likeliest places were calculated, so a lower one may have been missed. Only the nearest neighbours are listed, so longer bonds may be left out. Where Y has a partly filled d shell, its levels are less sure, since r²SCAN misplaces such a shell. HSE06 often makes so wide a gap too narrow, by a few tenths of an eV or, in the widest, by over 2 eV, so levels may lie further from one edge or both than is given, and one just inside the true gap may be missed. The edges' error also passes into the formation energies of charged states, and of those with a shallow or localised carrier.", "The remaining notes are on the crystal's structure and ground state.", "Another structure of this formula, one built by analogy in space group Pbam, lies 5 meV per atom below the crystal."]}, "run_times": {"this_property": ["Our DFT code, r²SCAN single point (9 atoms, 72 k-points): 7 s on 4 vCPUs (Intel Xeon Platinum 8488C).", "Our DFT code, HSE06 single point with band energies (9 atoms, 36 k-points, bands at 3 k-points): 29 s on 16 vCPUs (AMD EPYC).", "Our DFT code, r²SCAN single point with band energies (9 atoms, 135 k-points, bands at 4 k-points): 6 s on 4 vCPUs (AMD EPYC 9R45).", "Our DFT code, r²SCAN DFPT Γ-point phonons, permittivity and Born charges with their ground state (9 atoms, 72 k-points, further k-points of its own for the field's response): 19 s on 16 vCPUs (AMD EPYC).", "pydefect, finite-size charge corrections, 11 runs: 2 to 3 s each on 4 vCPUs, summing to 24 s.", "Its runs, timed or not, include those on the perfect crystal, and any on an element, but not those behind its hull of competing phases."]}}